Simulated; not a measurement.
{"formula": "Nb6Mo5Al", "space_group": "Immm", "property": "electric field gradients and quadrupole couplings", "method": {"name": "r²SCAN", "program": "dft", "known_error": "In our tests on 74 crystals, 83 quadrupole couplings of various elements lay typically 10% from the measured ones, and within 25% four times in five, though small ones can be far off."}, "notes": ["The gradients are for atoms at rest. Vzz is the tensor's principal value of largest size. A coupling is the size of eQVzz/h, for the isotope's tabulated quadrupole moment Q (Stone, IAEA, INDC(NDS)-0833, 2021). A site's number counts its element's sites in the structure's order."], "caution": "Some of these results are doubtful; see the notes after them.", "values": {"sites": {"Nb1": {"Vzz_1e21_V_per_m2": 3.22, "asymmetry": 0.15, "isotope": "93Nb", "quadrupole_coupling_size_MHz": 24.9, "highest_NQR_line_MHz": 4.15}, "Nb2": {"Vzz_1e21_V_per_m2": -1.92, "asymmetry": 0.85, "isotope": "93Nb", "quadrupole_coupling_size_MHz": 14.9, "highest_NQR_line_MHz": 2.33}, "Mo1": {"Vzz_1e21_V_per_m2": 4.66, "asymmetry": 0.24, "isotope": "95Mo", "quadrupole_coupling_size_MHz": 2.48, "highest_NQR_line_MHz": 0.736}, "Mo2": {"Vzz_1e21_V_per_m2": 0.79, "asymmetry": 0.31, "isotope": "95Mo", "quadrupole_coupling_size_MHz": 0.421, "highest_NQR_line_MHz": 0.124}, "Mo3": {"Vzz_1e21_V_per_m2": 2.01, "asymmetry": 0.51, "isotope": "95Mo", "quadrupole_coupling_size_MHz": 1.07, "highest_NQR_line_MHz": 0.306}, "Al": {"Vzz_1e21_V_per_m2": 0.21, "asymmetry": 0.2, "Vzz_axis": "along b", "isotope": "27Al", "quadrupole_coupling_size_MHz": 0.748, "highest_NQR_line_MHz": 0.223}}}, "structure": {"cell": {"a": 4.533, "b": 6.477, "c": 13.673}, "sites": [["Nb", "4g", 0, 0.2406, 0], ["Nb", "8l", 0, 0.2534, 0.3313], ["Mo", "2b", 0, 0.5, 0.5], ["Mo", "4i", 0, 0, 0.1687], ["Mo", "4j", 0.5, 0, 0.3402], ["Al", "2c", 0.5, 0.5, 0]], "relaxed_in": "r²SCAN", "starting_structure": "a calculated one from the Alexandria database"}, "ground_state": {"method": "r²SCAN", "program": "dft", "energy_above_hull_meV_per_atom": 24, "magnetic_order": "none"}, "notes_on_the_results": {"notes": ["At Al, a coarser mesh of k-points changes the gradient by 7%.", "By Löwdin's projections, Al's p orbital along the axis of Vzz holds 0.82 electrons, and the two across it 0.82 each on average. These counts move charge from anions to cations, so they compare only between sites with like neighbours, and to about 0.03 electron. In our tests an imbalance of under 0.2 electron followed the gradient poorly.", "At Nb1, Nb2, Mo1, Mo2 and Mo3, a coarser mesh of k-points may change the gradient by up to a quarter, or by 0.04 × 10²¹ V/m² where it is small.", "Where the asymmetry is near 1, Vzz's sign and axis say little."]}, "run_times": {"this_property": ["r²SCAN single point with electric field gradients, 2 runs (12 atoms): 10 s (480 k-points) and 13 s (960 k-points) on 16 vCPUs (AMD EPYC).", "r²SCAN single point (12 atoms, 480 k-points): 12 s on 16 vCPUs (AMD EPYC).", "Together these used 9.3 vCPU-minutes."]}}